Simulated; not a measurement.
{"formula": "BiOF", "space_group": "Pnma", "property": "spin–orbit splittings at the band edges", "method": {"name": "r²SCAN with spin–orbit coupling", "program": "dft", "known_error": "In our tests on 11 semiconductors with no atom heavier than tellurium, r²SCAN's split-off energies were typically 5% under the measured ones (in Carrier and Wei, arXiv:cond-mat/0403409), while its gaps are usually too narrow, and its spin splittings have had only one test against measurement (Sakano et al., arXiv:1205.3005)."}, "notes": ["The bands, and so the gap, were made self-consistent with spin–orbit coupling, with no atom moved.", "The crystal has an inversion, which with time reversal keeps every level twofold, so no band's spins are split.", "Coordinates of k are in the reciprocal axes of the conventional cell.", "The remaining notes are on the crystal's structure and ground state.", "Without spin–orbit coupling, a wide gap in r²SCAN+rVV10 of an oxide of Bi is typically within about 10% of the measured edge of absorption.", "With spin–orbit coupling a gap in r²SCAN+rVV10 is usually too narrow, so it needn't be nearer the real one than the gap without."], "caution": "The crystal's structure or ground state is in some doubt; see the notes after the results.", "structure": {"cell": {"a": 6.227, "b": 3.742, "c": 7.329}, "sites": [["Bi", "4c", 0.2194, 0.25, 0.0888], ["O", "4c", 0.3626, 0.25, 0.4353], ["F", "4c", 0.4519, 0.25, 0.8328]], "relaxed_in": "r²SCAN+rVV10", "starting_structure": "a calculated one from the Materials Project"}, "values": {"r²SCAN_gap_without_the_coupling_eV": 3.88, "r²SCAN_gap_with_the_coupling_eV": 3.42, "valence_top_at": "near k = (0, 0.31, 0)", "conduction_bottom_at": "near k = (0.37, 0, 0.38)", "valence_spin_splitting_meV": 0, "valence_spin_splitting_coefficient_α_eV_Å": 0, "conduction_spin_splitting_meV": 0, "conduction_spin_splitting_coefficient_α_eV_Å": 0}, "measured": ["Measured on BiOF (P4/nmm): band gap 3.4 eV.", "Measured on BiOF (P4/nmm): band gap 3.6 eV (approximate value).", "Measured on BiOF (P4/nmm): band gap 3.93 eV (powder, diffuse reflectance)."], "ground_state": {"method": "r²SCAN+rVV10", "program": "dft", "energy_above_hull_meV_per_atom": 14, "magnetic_order": "none"}, "notes_on_the_results": {"notes": ["Without the coupling, neither edge is a threefold level that lies clear of the other bands, so no split-off energy is given.", "The remaining notes are on the crystal's structure and ground state.", "The crystal lies 14 meV per atom above another structure of this formula, a measured one (COD 1008842) in space group P4/nmm."]}, "run_times": {"this_property": ["r²SCAN single point, 2 runs (12 atoms): 7 s (48 k-points) and 11 s (224 k-points) on 4 vCPUs (AMD EPYC).", "r²SCAN single point with band energies, 3 runs (12 atoms, 48 k-points): from 11 s (bands at 27 k-points) to 19 s (bands at 89 k-points) on 4 vCPUs (AMD EPYC), summing to 42 s.", "r²SCAN+SOC single point with band energies (12 atoms, 48 k-points, with a search for the band edges over many further k-points): 9 s on 16 vCPUs (AMD EPYC).", "Together these used 6.4 vCPU-minutes."]}}